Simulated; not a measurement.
{"step": "CH3NCH2* → CH2NCH2* + H*", "face": "TiN(100)", "about": "Part of a network of reactions for the thermal atomic layer deposition of TiN on itself. The slab was cut from the crystal at rev-vdW-DF2's lattice (a = 4.230 Å), and is 6.4 Å thick, with its lowest 50% of atoms held and N and Ti outermost. In rev-vdW-DF2 it had the lowest surface energy of 6 endings with the film's own formula, of 6 low-index faces that aren't polar, each in its smallest cell. In rev-vdW-DF2's tests of this slab with Cl, CO and an adatom, a finer k-mesh than the energies' moved an energy of adsorption by up to 0.03 eV (1.4%), a wider cell (where the site was the same) by 0.010 eV (0.5%), and more held layers by 0.12 eV (6.2%), where the percentages are of those energies' mean size. Its low work function can bring the program's warning of density in the vacuum, but 7.5 Å more vacuum moved the energies of NH₃, NH₂ and Br by under 0.001 eV (0.1% of their binding). Vibrations are taken on a rigid slab, so by the reduced mass the stretch of a bond to one of its N, other than H's, can be a quarter or more too low.", "method": "Plane-wave PAW DFT in our DFT code. rev-vdW-DF2 made the structures and vibrations, from starts that learned potentials proposed, and r²SCAN+rVV10, optB88-vdW and RPBE are single points on those structures. optB88-vdW is close kin to rev-vdW-DF2, so their agreement shows little, and RPBE has no dispersion, so it binds large fragments too weakly. A star marks what is adsorbed. Each fragment is alone in its cell on a clean face, where a film that grows is crowded and rough. Energies are electronic, with no zero-point energy unless they say so. The slab is Ti48N48, with its lowest 48 atoms held, in a cell of 1.07 nm² by 22.5 Å, with a dipole correction. Its k-mesh is 2×2 shifted for structures and 3×3 for energies, which are extrapolated from a Gaussian smearing of 0.2 eV. Each energy had a search for lower electronic states. rev-vdW-DF2's also tested for a magnet, and the other methods have spin only where it found one. Wavenumbers are with the slab held still, so by the reduced mass the stretch of a bond to one of its atoms is too low, by up to about half where that atom is much the lighter. Reactants and products are each at their lowest found, and apart, from runs that aren't among those timed here. Free molecules and solids were relaxed in rev-vdW-DF2 too, in cells and meshes of their own, and each method has one cutoff for them and the slab. Atoms count as bonded within 1.22 times the sum of their covalent radii plus 0.1 Å, and hollows of different stacking aren't told apart.", "search": "The learned potential PET-MAD began 18 scans and 40 guesses with the bonds half made, and refined the lowest, which it also tried at 24 other places. Another learned potential climbed from 32 copies of the lowest tops. DFT tried 1 of the lowest paths, and a lower one may exist. Moves between sites and conformers are taken to be faster than the step. One calculator jumped between all these structures, which is the likely cause of any warning on its trajectory's energy.", "known_errors": ["Against 15 barriers of small molecules on Ru, Rh, Ir and NiAl, derived from measurements (three are those of functionals that match molecular beams, one of them RPBE), the mean absolute error was 0.41 eV (46% of the mean size) in rev-vdW-DF2, 0.50 (55%) in r²SCAN+rVV10, 0.35 (39%) in optB88-vdW and 0.16 (18%) in RPBE. On average rev-vdW-DF2 put the 7 from the gas 0.56 eV (77%) too low, the 5 splittings on the surface 0.29 eV (31%) too low and the 3 recombinations 0.28 eV (22%) too high. In rev-vdW-DF2, 29 differences between them of over 0.2 eV (0.87 on average) were 58% off, and 86% had the right sign. So rev-vdW-DF2 missed our pass mark (0.2 eV and 25%, with differences under 50% off and 85% right in sign). RPBE met it. Trends between faces are barely tested. No measured case had a halogen, a precursor or a large ligand, or was on Mo or a silicide.", "A random 162 steps were searched again on PET-MAD alone, about three times as hard and from another seed. In rev-vdW-DF2 its top was over 0.1 eV lower (about 14% of a typical barrier) in 24, and that much higher in 11. Only 10 of the lower ones were converged saddles that lead to the products, and those were at most 0.5 eV lower.", "As a test of the program alone, VASP made r²SCAN+rVV10 single points on the same structures for 1099 steps of smaller fragments without spin. Its barriers differed from our DFT code's by a mean 0.004 eV (0.6% of their mean size), and by at most 0.03."], "outcome": "The top is a saddle that was converged on DFT's forces, with a negative curvature along its mode. DFT relaxations from its two sides gave the structures before and after it. Those could stop at 0.05 eV/Å, so either may be a shelf and no true minimum.", "top_above_the_reactants_eV": {"rev-vdW-DF2": 0.94, "r²SCAN+rVV10": 0.76, "optB88-vdW": 0.89, "RPBE": 1.12, "range": "0.36 eV, 39% of their mean size (0.18 eV without RPBE)"}, "top_above_the_free_molecule_eV": {"rev-vdW-DF2": -0.1, "r²SCAN+rVV10": -0.4, "optB88-vdW": -0.24, "RPBE": 0.84, "range": "1.24 eV, 314% of their mean size (0.30 eV without RPBE)", "signs": "differ, but only by RPBE's"}, "reaction_energy_eV": {"rev-vdW-DF2": 0.83, "r²SCAN+rVV10": 0.63, "optB88-vdW": 0.74, "RPBE": 0.89, "range": "0.26 eV, 34% of their mean size (0.20 eV without RPBE)", "signs": "agree"}, "rates": {"about": "By transition-state theory, at kT/h over the highest in free energy of the top and the two sides, with no tunnelling, diffusion or count of equivalent paths. Where two fragments meet, a constant is per site, and is to be multiplied by both coverages. The adsorbate's atoms vibrate harmonically on a rigid slab, with imaginary modes and those under 50 cm⁻¹ raised to that, which understates the entropy of what is loosely bound.", "°C": [200, 300, 400], "forward": {"rev-vdW-DF2_zero_point_change_to_the_top_eV": -0.18, "rev-vdW-DF2_prefactor_over_the_top_at_300_°C_per_s": "3.7e+11", "log10_rate_constant_per_s": {"rev-vdW-DF2": [3.4, 4.9, 5.9], "r²SCAN+rVV10": [5.3, 6.4, 7.2], "optB88-vdW": [4.0, 5.4, 6.3], "RPBE": [1.6, 3.3, 4.6], "range": [3.7, 3.1, 2.6], "range_without_RPBE": [1.9, 1.5, 1.3]}}, "backward": {"rev-vdW-DF2_zero_point_change_to_the_top_eV": -0.01, "rev-vdW-DF2_prefactor_over_the_top_at_300_°C_per_s": "2.1e+12", "log10_rate_constant_per_s": {"rev-vdW-DF2": [11.2, 11.4, 11.6], "r²SCAN+rVV10": [11.0, 11.3, 11.4], "optB88-vdW": [10.9, 11.2, 11.4], "RPBE": [10.1, 10.5, 10.8], "range": [1.1, 0.9, 0.8], "range_without_RPBE": [0.3, 0.2, 0.2]}}, "from_the_gas": {"about": "Of an ideal gas that is trapped at every collision, and then either leaves or takes this step, on 15 sites a nm².", "collisions_per_site_and_s_at_10_Pa": [12000.0, 11000.0, 10000.0], "log10_chance_per_collision": {"rev-vdW-DF2": [-3.0, -3.3, -3.4], "r²SCAN+rVV10": [-0.2, -0.7, -1.2], "optB88-vdW": [-1.4, -2.0, -2.3], "RPBE": [-13.0, -11.5, -10.5], "range": [12.8, 10.8, 9.3], "range_without_RPBE": [2.8, 2.6, 2.2]}}}, "in_rev-vdW-DF2": {"apart": {"CH3NCH2*": "N to 1 Ti", "CH2NCH2*": "C to 1 Ti; N to 1 Ti", "H*": "H to 1 Ti"}, "along_the_path": {"before": {"eV_against_the_top_on_the_structures_mesh": -0.77, "parting_C5–H6_Å": 1.11, "bonded": "C to 1 Ti; N to 1 Ti"}, "top": {"eV_against_the_top_on_the_structures_mesh": 0.0, "parting_C5–H6_Å": 1.81, "bonded": "C to 1 Ti; N to 1 Ti; H to 1 Ti"}, "after": {"eV_against_the_top_on_the_structures_mesh": -0.08, "parting_C5–H6_Å": 2.53, "bonded": "C to 1 Ti; N to 1 Ti; H to 1 Ti"}}, "at_the_top": {"bonds_to_the_slab_Å": {"C1–Ti(s)": [2.25], "N4–Ti(s)": [2.17], "H6–Ti(s)": [1.87]}, "own_bonds_Å": {"C1–H2": 1.11, "C1–H3": 1.1, "C1–N4": 1.45, "N4–C5": 1.31, "C5–H7": 1.1, "C5–H8": 1.09}, "bader_charge_e": -0.98, "bader_charges_e": {"C1": -0.0, "H2": -0.03, "H3": -0.02, "N4": -1.19, "C5": 0.59, "H6": -0.39, "H7": 0.03, "H8": 0.04}, "work_function_eV": {"clean": 3.17, "with_it": 3.58}, "d_band_centre_of_the_bonded_atoms_when_clean_eV": 0.79, "largest_move_of_a_slab_atom_Å": 0.21, "wavenumbers_cm-1": "491i 154 158 203 308 349 423 487 546 580 828 886 950 1024 1113 1201 1244 1385 1407 1523 2873 2935 2979 3097", "structure_Å": "C1 0.00 0.00 2.15; H2 0.76 0.34 2.88; H3 -0.41 -0.97 2.49; N4 -1.08 0.96 2.03; C5 -1.03 2.08 2.72; H6 -0.10 3.35 1.83; H7 -0.35 2.18 3.58; H8 -1.88 2.76 2.66; Ti(s) 0.69 -0.46 0.06; Ti(s) -1.80 1.15 0.00; Ti(s) -0.12 3.68 -0.01"}}, "notes": ["No barrier was sought between the gas and its adsorbed state."], "run_times": ["a search for a fragment's poses with the learned potential PET-MAD (104 atoms): 426 s on 16 vCPUs (AMD EPYC).", "a search for a step's saddles with the learned potential PET-MAD (104 atoms): 895 s on 16 vCPUs (Intel Xeon).", "rev-vdW-DF2 search for a saddle and its ends in our DFT code, with the learned potential PET-MAD choosing the steps (104 atoms): 468 s on 16 vCPUs (Intel Xeon).", "rev-vdW-DF2 relaxation of a slab in our DFT code (96 atoms): 72 s on 16 vCPUs (Intel Xeon).", "rev-vdW-DF2 single point on a slab in our DFT code, with a search for lower electronic states, 3 runs (96 to 104 atoms): 50 to 317 s each on 16 vCPUs (AMD EPYC, Intel Xeon).", "r²SCAN+rVV10 single point on a slab in our DFT code, with a search for lower electronic states, 2 runs (96 to 104 atoms): 131 to 472 s each on 16 vCPUs (AMD EPYC, Intel Xeon).", "optB88-vdW single point on a slab in our DFT code, with a search for lower electronic states, 2 runs (96 to 104 atoms): 69 to 105 s each on 16 vCPUs (AMD EPYC, Intel Xeon).", "RPBE single point on a slab in our DFT code, with a search for lower electronic states, 2 runs (96 to 104 atoms): 47 to 51 s each on 16 vCPUs (AMD EPYC, Intel Xeon).", "searches for saddles and their ends with a learned potential, and not DFT (104 atoms): 28 s on one shared H100.", "rev-vdW-DF2 force constants of an adsorbate by finite differences in our DFT code, 2 runs (104 atoms): 351 to 502 s each on 16 vCPUs (AMD EPYC, Intel Xeon)."]}